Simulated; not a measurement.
{"formula": "CsCO3", "space_group": "P2_1/c", "property": "orbital make-up of the electronic states", "method": {"name": "r²SCAN, with Löwdin's projections of the states", "program": "our DFT code", "known_error": "In our tests on 61 crystals, our DFT code and VASP agreed within 0.05 eV on a centre and 1 point on a share nine times in ten, but another choice of orbitals often changes a share by 10 to 60% of itself, and typically moves a centre by 0.1 eV, or by 0.3 for an early metal's d and 0.7 for a metal's p."}, "notes": ["Our DFT code projects the states on free atoms' orbitals, made orthogonal by Löwdin's method, and our own script averages over energy, so counts and shares are approximate.", "A shell's centre is the mean energy of the middle 80% of its filled states, over all its element's atoms, and its marks are the means around their 10% and 90% points. Its count includes its share of the bonds, so a formally empty shell has one too.", "What a shell has below the lowest energy that is counted, as in the 2s bands of N, O and F, is left out, so its count can be short.", "Energies are from the valence-band top, and states are counted down to −12 eV, or −17 for Cs 5p. A shell may have gaps between its marks, so its centre is a mean and needn't be a level. Weight in a distant band can pull a mark far out, and the centre too.", "The shares of the highest filled and the lowest empty state are means over any states that are degenerate with them. Those within 0.3 eV can differ, since a flatter band nearby can outweigh that state.", "The rest of the states lies in shells that aren't named, such as most elements' outer s, or in no orbital, as between the atoms. Most metals' empty p shells aren't projected on, so their neighbours' counts and shares take in part of that weight.", "The empty d shell of Cs isn't projected on, so the other atoms' shares take in part of that weight.", "These states are calculated without spin–orbit coupling, which would split Cs 5p.", "The remaining notes are on the crystal's structure and ground state.", "The gap in r²SCAN is typically 20 to 30% too narrow, by our tests."], "caution": "The crystal's structure or ground state is in some doubt; see the notes after the results.", "structure": {"cell": {"a": 5.334, "b": 5.989, "c": 11.178, "beta": 88.15}, "sites": [["Cs", "4e", 0.0466, 0.2157, 0.3593], ["C", "4e", 0.4523, 0.7356, 0.4], ["O", "4e", 0.2221, 0.7162, 0.3935], ["O", "4e", 0.3983, 0.1254, 0.6437], ["O", "4e", 0.4132, 0.0783, 0.0321]], "relaxed_in": "r²SCAN", "starting_structure": "a calculated one from the Alexandria database"}, "values": {"filled_shells": {"Cs 5p": {"electrons_per_atom": 6.0, "centre_eV": -5.92, "lower_mark_eV": -6.7, "upper_mark_eV": -4.9}, "C 2p": {"electrons_per_atom": 1.4, "centre_eV": -5.31, "lower_mark_eV": -7.8, "upper_mark_eV": -3.5}, "O 2p": {"electrons_per_atom": 4.6, "centre_eV": -2.77, "lower_mark_eV": -7.3, "upper_mark_eV": -0.1}}, "shares_within_0.3_eV_of_the_valence_band_top_percent": {"O 2p": 97, "the rest": 2}, "shares_within_0.3_eV_of_the_conduction_band_bottom_percent": {"O 2p": 83, "C 2p": 2, "the rest": 16}, "shares_of_the_highest_filled_state_percent": {"O 2p": 97, "the rest": 3}, "shares_of_the_lowest_empty_state_percent": {"O 2p": 76, "C 2p": 2, "the rest": 22}}, "ground_state": {"method": "r²SCAN", "program": "our DFT code", "energy_above_hull_meV_per_atom": 52, "magnetic_order": "none"}, "notes_on_the_results": {"notes": ["The highest energy at which Cs 5p holds most of the states is −5.27 eV, with no empty range between that and the next filled states.", "The remaining notes are on the crystal's structure and ground state.", "Another structure of this formula, one built by analogy with a form of RbCO₃, in space group C2/c, lies 11 meV per atom below the crystal."]}, "run_times": {"this_property": ["Our DFT code, r²SCAN single point with density of states (20 atoms, 75 k-points, 550-point k-mesh for the density of states): 54 s on 16 vCPUs (Intel Xeon)."]}}